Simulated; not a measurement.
{"formula": "C10H16Cl4CuN2", "space_group": "P1", "property": "relaxed structure and formation energy", "method": {"name": "r²SCAN+rVV10", "program": "dft", "known_error": "On molecular and organic crystals with hydrogen in our tests, none with a Hubbard U, it put 14 formation energies 0.1 eV per atom below their measured enthalpies, and made volumes 5% too small, on average. Its competing phases and elements may have used any of our builds. Put on one zero, their energies agreed within 0.13 meV per atom in nine of ten, but about one magnetic run in fifty ended in another state."}, "notes": ["The hull is built from a list of measured and predicted phases of these elements, in the same method. Most of those were relaxed by a learned potential and then loosely by DFT, which in a few left the potential's cell as it was.", "In our tests the cohesive energies of 22 transition metals missed by 0.4 eV per atom on average, and a compound carries its elements' errors in proportion.", "The formation energy leaves out zero-point energy, which matters with so much hydrogen, and in our tests those of compounds rich in N–H bonds lay 0.06 to 0.19 eV per atom below their measured enthalpies.", "The cohesive energy is relative to free atoms, and not to free molecules.", "An organic compound can lie far above the hull and still keep, since its bonds change only over high barriers.", "The groups are judged by their atoms' distances, and leave out bonds to metals.", "A label such as N1 counts that element's sites, in the structure's order.", "The formation energy is relative to N₂ molecules, H₂ molecules, fcc Cu, graphite and Cl₂ molecules.", "Our list of phases has no other structure of this formula, so none was compared.", "r²SCAN binds monovalent Cu in halides too weakly against divalent Cu and the metal, by 0.3 to 0.5 eV for each Cu atom in our tests against measurement. So it makes the real CuCl, CuBr and CuI unstable, and halides with less Cu too stable.", "Without a U, the gap in r²SCAN+rVV10 of a compound with moments on an open d shell can be several times too narrow.", "r²SCAN+rVV10 can choose the wrong magnetic order, or give one to a crystal that really has none."], "caution": "Some of these results are doubtful; see the notes after them.", "values": {"formation_energy_eV_per_atom": -0.266, "energy_above_hull_meV_per_atom": 141, "cohesive_energy_eV_per_atom": 4.31, "band_gap_eV": 1.25, "gap_is_direct": false, "least_direct_gap_eV": 1.26, "density_g_per_cm3": 1.72, "volume_Å3_per_atom": 10.84, "magnetic_order": "ferromagnetic", "kind_of_order_is_decided_in_this_method": false, "net_moment_μB_per_formula_unit": 1.0, "covalent_groups_of_non_metals_per_formula_unit": {"C10H16N2": 1}, "dimensions_of_bonding": 0, "is_polar": true, "nearest_neighbours_Å": {"N–H": 1.03, "H–C": 1.08, "C–C": 1.38, "H–Cl": 2.16, "Cu–Cl": 2.23}, "neighbours": {"N1 and N3": "1 H at 1.04 Å and 3 C at 1.48 to 1.52 Å", "N2 and N4": "1 H at 1.03 Å and 2 C at 1.34 Å (C–N–C 123°)", "H1 and H16": "1 N at 1.03 to 1.04 Å, facing 1 Cl at 2.29 to 2.35 Å (N–H···Cl 134 to 151°)", "H2, H4, H5, H6, H7, H8, H9, H10, H11, H12, H13, H14, H15, H18, H19, H20, H21, H22, H23, H24, H25, H26, H27, H28, H29, H30, H31 and H32": "1 C at 1.08 to 1.09 Å", "H3 and H17": "1 N at 1.03 to 1.04 Å, facing 1 Cl at 2.16 to 2.21 Å (N–H···Cl 148 to 149°)", "Cu1 and Cu2": "4 Cl at 2.23 to 2.27 Å [CuCl₄, with angles of 95 to 141°]", "C1 and C4": "3 H at 1.09 Å and 1 N at 1.48 Å", "C2, C3, C12 and C13": "1 H at 1.08 Å, 1 N at 1.34 Å and 1 C at 1.38 to 1.39 Å (N–C–C 119 to 120°)", "C5 and C15": "3 C at 1.38 to 1.50 Å", "C6, C8, C18 and C19": "1 H at 1.08 to 1.09 Å and 2 C at 1.38 to 1.40 Å (C–C–C 119 to 120°)", "C7 and C16": "1 H at 1.09 Å, 2 C at 1.50 to 1.55 Å and 1 N at 1.50 to 1.52 Å", "C9 and C20": "2 H at 1.09 Å (110 to 111° apart), 1 N at 1.50 Å and 1 C at 1.52 Å (N–C–C 103 to 105°)", "C10, C11, C14 and C17": "2 H at 1.09 Å (107 to 108° apart) and 2 C at 1.52 to 1.55 Å (C–C–C 105 to 106°)", "Cl1 and Cl2": "1 H at 2.16 to 2.21 Å (bonded to another atom) and 1 Cu at 2.26 to 2.27 Å", "Cl3, Cl4, Cl5, Cl6, Cl7 and Cl8": "1 Cu at 2.23 to 2.25 Å"}, "lowest_mixture_of_other_formulas": [{"formula": "NH4Cl", "space_group": "P-43m", "share_of_atoms": 0.364, "formation_energy_eV_per_atom": -0.706, "structure_is_from": "the Materials Project"}, {"formula": "CH4", "space_group": "I-43m", "share_of_atoms": 0.303, "formation_energy_eV_per_atom": -0.258, "structure_is_from": "the Materials Project"}, {"formula": "C", "share_of_atoms": 0.242}, {"formula": "CuCl2", "space_group": "C2/m", "share_of_atoms": 0.091, "formation_energy_eV_per_atom": -0.804, "structure_is_from": "the Materials Project"}], "energy_above_that_mixture_meV_per_atom": 141}, "structure": {"cell": {"a": 7.734, "b": 7.812, "c": 11.859, "alpha": 87.02, "beta": 89.19, "gamma": 88.92}, "sites": [["N", "1a", 0, 0, 0], ["N", "1a", 0.1303, 0.4058, 0.315], ["N", "1a", 0.4078, 0.9414, 0.4788], ["N", "1a", 0.6194, 0.6087, 0.821], ["H", "1a", 0.0069, 0.4575, 0.3159], ["H", "1a", 0.0527, 0.8299, 0.8125], ["H", "1a", 0.068, 0.0193, 0.9245], ["H", "1a", 0.0416, 0.8592, 0.1529], ["H", "1a", 0.1037, 0.2334, 0.0478], ["H", "1a", 0.0899, 0.2938, 0.4747], ["H", "1a", 0.1126, 0.7546, 0.029], ["H", "1a", 0.1736, 0.9315, 0.3899], ["H", "1a", 0.1567, 0.8875, 0.5386], ["H", "1a", 0.1733, 0.5163, 0.156], ["H", "1a", 0.2511, 0.7314, 0.4508], ["H", "1a", 0.2329, 0.9274, 0.078], ["H", "1a", 0.3023, 0.1346, 0.5736], ["H", "1a", 0.4136, 0.8357, 0.6433], ["H", "1a", 0.4813, 0.4048, 0.1502], ["H", "1a", 0.4759, 0.9297, 0.4037], ["H", "1a", 0.5013, 0.5487, 0.8257], ["H", "1a", 0.5889, 0.2232, 0.3138], ["H", "1a", 0.5533, 0.7304, 0.5471], ["H", "1a", 0.5459, 0.7411, 0.9603], ["H", "1a", 0.5648, 0.2459, 0.6245], ["H", "1a", 0.5981, 0.1241, 0.9816], ["H", "1a", 0.6686, -0.0256, 0.6914], ["H", "1a", 0.6691, 0.2138, 0.4942], ["H", "1a", 0.6977, 0.4769, 0.6816], ["H", "1a", 0.7034, 0.1225, 0.8494], ["H", "1a", 0.7683, 0.9459, 0.5587], ["H", "1a", 0.7766, 0.3626, 0.0154], ["H", "1a", 0.7668, 0.9029, 0.0617], ["H", "1a", 0.9086, 0.3179, 0.8973], ["H", "1a", 0.9895, 0.6127, 0.6756], ["H", "1a", 0.9307, 0.1498, 0.1357], ["Cu", "1a", 0.2245, 0.2897, 0.7749], ["Cu", "1a", 0.7454, 0.7534, 0.2968], ["C", "1a", 0.1043, 0.8758, 0.0704], ["C", "1a", 0.1824, 0.3103, 0.4056], ["C", "1a", 0.2316, 0.4395, 0.2242], ["C", "1a", 0.2348, 0.8678, 0.463], ["C", "1a", 0.3482, 0.2406, 0.4075], ["C", "1a", 0.3985, 0.3752, 0.2224], ["C", "1a", 0.4021, 0.1284, 0.5077], ["C", "1a", 0.4576, 0.2751, 0.3147], ["C", "1a", 0.5064, 0.8542, 0.574], ["C", "1a", 0.5804, 0.1571, 0.5572], ["C", "1a", 0.647, -0.0213, 0.6008], ["C", "1a", 0.6487, 0.722, 0.8991], ["C", "1a", 0.7356, 0.5691, 0.741], ["C", "1a", 0.7245, 0.1175, 0.9402], ["C", "1a", 0.8034, 0.8088, 0.8978], ["C", "1a", 0.8177, 0.9481, 0.9791], ["C", "1a", 0.8448, 0.2611, -0.0274], ["C", "1a", 0.8941, 0.6467, 0.7386], ["C", "1a", 0.9282, 0.7678, 0.8169], ["C", "1a", 0.9781, 0.1728, 0.0492], ["Cl", "1a", 0.2931, 0.439, 0.9271], ["Cl", "1a", 0.321, 0.0263, 0.8361], ["Cl", "1a", 0.3048, 0.4928, 0.6474], ["Cl", "1a", 0.4934, 0.8485, 0.2211], ["Cl", "1a", 0.8089, 0.556, 0.1715], ["Cl", "1a", 0.8392, 0.6005, 0.4492], ["Cl", "1a", 0.8468, 0.0118, 0.333], ["Cl", "1a", 0.9951, 0.1945, 0.6861]], "relaxed_in": "r²SCAN+rVV10", "before_relaxation": {"source": "a measured one from the Crystallography Open Database", "space_group": "P1", "cell": {"a": 7.692, "b": 8.153, "c": 12.234, "alpha": 87.25, "beta": 88.69, "gamma": 89.41}, "sites": [["N", "1a", 0, 0, 0], ["N", "1a", 0.1174, 0.4232, 0.3217], ["N", "1a", 0.3922, 0.975, 0.4831], ["N", "1a", 0.6198, 0.6261, 0.8257], ["H", "1a", 0.0181, 0.472, 0.3261], ["H", "1a", 0.018, 0.8531, 0.8091], ["H", "1a", 0.0514, 0.0194, 0.9329], ["H", "1a", 0.0567, 0.857, 0.1321], ["H", "1a", 0.085, 0.2269, 0.0383], ["H", "1a", 0.1037, 0.3256, 0.4716], ["H", "1a", 0.1087, 0.7772, 0.0218], ["H", "1a", 0.1485, 0.9581, 0.4236], ["H", "1a", 0.1538, 0.9231, 0.5507], ["H", "1a", 0.1649, 0.5013, 0.1691], ["H", "1a", 0.2199, 0.7894, 0.4713], ["H", "1a", 0.2222, 0.9175, 0.0654], ["H", "1a", 0.3163, 0.1769, 0.5646], ["H", "1a", 0.4306, 0.8703, 0.6357], ["H", "1a", 0.4344, 0.3795, 0.1537], ["H", "1a", 0.4454, 0.9583, 0.4173], ["H", "1a", 0.5243, 0.572, 0.8304], ["H", "1a", 0.5379, 0.2193, 0.3039], ["H", "1a", 0.556, 0.7978, 0.5461], ["H", "1a", 0.5735, 0.7435, 0.9618], ["H", "1a", 0.5843, 0.2703, 0.588], ["H", "1a", 0.6101, 0.1123, 0.9774], ["H", "1a", 0.6415, 0.0325, 0.6732], ["H", "1a", 0.6554, 0.2078, 0.4754], ["H", "1a", 0.6998, 0.5308, 0.6869], ["H", "1a", 0.7338, 0.1329, 0.8733], ["H", "1a", 0.7484, 0.9865, 0.5675], ["H", "1a", 0.7584, 0.289, 0.0634], ["H", "1a", 0.7686, 0.905, 0.0527], ["H", "1a", 0.8639, 0.3279, 0.9535], ["H", "1a", 0.9638, 0.6614, 0.6815], ["H", "1a", 0.9673, 0.1435, 0.1319], ["Cu", "1a", 0.2181, 0.3211, 0.7777], ["Cu", "1a", 0.7201, 0.7505, 0.296], ["C", "1a", 0.106, 0.8774, 0.06], ["C", "1a", 0.1728, 0.3346, 0.4082], ["C", "1a", 0.2098, 0.4396, 0.228], ["C", "1a", 0.2124, 0.9051, 0.4821], ["C", "1a", 0.3302, 0.2569, 0.4047], ["C", "1a", 0.3685, 0.3669, 0.2181], ["C", "1a", 0.3946, 0.1567, 0.5023], ["C", "1a", 0.4303, 0.272, 0.3085], ["C", "1a", 0.5012, 0.8975, 0.5708], ["C", "1a", 0.5797, 0.1816, 0.5382], ["C", "1a", 0.635, 0.0206, 0.5949], ["C", "1a", 0.6525, 0.7315, 0.904], ["C", "1a", 0.7287, 0.6013, 0.7411], ["C", "1a", 0.7305, 0.1125, 0.9521], ["C", "1a", 0.8018, 0.8206, 0.8982], ["C", "1a", 0.8185, 0.9483, 0.9829], ["C", "1a", 0.8295, 0.2412, 0.0064], ["C", "1a", 0.8818, 0.6815, 0.7364], ["C", "1a", 0.9151, 0.7941, 0.8144], ["C", "1a", 0.9824, 0.1607, 0.0533], ["Cl", "1a", 0.2883, 0.4522, 0.929], ["Cl", "1a", 0.309, 0.0628, 0.8294], ["Cl", "1a", 0.3093, 0.5154, 0.6563], ["Cl", "1a", 0.4587, 0.8348, 0.2384], ["Cl", "1a", 0.7878, 0.5671, 0.1714], ["Cl", "1a", 0.8194, 0.6121, 0.4449], ["Cl", "1a", 0.8267, 0.0006, 0.3219], ["Cl", "1a", 0.9845, 0.2406, 0.6919]]}}, "measured": ["Measured at an unlisted temperature: a = 7.692 Å, b = 8.153 Å, c = 12.234 Å, α = 87.25°, β = 88.69° and γ = 89.41° (Choi et al., Acta Crystallographica E, 2002; COD 2201641). The relaxed volume is 6.6% smaller. In the measured cell, the relaxed fractional coordinates put the farthest atom 0.90 Å from its measured place."], "notes_on_the_results": {"notes": ["DFT reaches this structure both by itself and after a learned potential has taken the relaxation's first steps. No distortion of lower symmetry was looked for, except any that an order of spins or orbitals brings, so the crystal may be unstable against one.", "The crystal's relaxation moved far from the starting structure.", "Its volume ends 7% smaller than in the measured structure from which it began. The calculation leaves out thermal and zero-point expansion.", "The strongest bonds, judged by their lengths, form separate C₁₀H₁₆N₂ and CuCl₄ groups, and the shortest contact between those is H–Cl at 2.16 Å. Between atoms other than H it is N–Cl at 3.09 Å.", "The magnetic order is undecided, since the lowest states are too close to rank with confidence. The spins lie 7.5 Å or more apart and hardly couple, so they would be paramagnetic at all but the lowest temperatures.", "The band gap runs from the top of the valence bands at the zone-boundary point k = (0.5, 0, 0.5) in the majority spin to the bottom of the conduction bands at a point near k = (0.17, −0.33, 0.13) in the other. The least direct gap within one spin lies at the zone-boundary point k = (0, 0, 0.5). Here k is in the reciprocal axes of the conventional cell."]}, "run_times": {"relaxation_and_ground_state": ["The learned potential PET-MAD, first guess at the structure, which DFT may not use (66 atoms): 59 s on 4 vCPUs (AMD EPYC).", "r²SCAN+rVV10 single point, 23 runs: from 16 s (66 atoms, 8 k-points, light settings) to 58 s (66 atoms, 18 k-points, spin-polarised) on 16 vCPUs, summing to 14 min.", "r²SCAN+rVV10 relaxation, 6 runs (spin-polarised): from 96 s (66 atoms, 8 k-points, 13 steps) to 3.8 min (66 atoms, 18 k-points, 12 steps) on 16 vCPUs (Intel Xeon), summing to 16 min.", "r²SCAN+rVV10 single point with band energies, 2 runs (66 atoms, 60 k-points, spin-polarised): 5.0 min (bands at 96 k-points) and 5.2 min (bands at 90 k-points) on 16 vCPUs (Intel Xeon).", "Together these used 11 vCPU-hours."]}}